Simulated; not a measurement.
{"formula": "La3FeInS7", "space_group": "P6_3", "property": "refractive index and optical absorption", "method": {"name": "r²SCAN by independent particles, moved to HSE06's gap, without excitons, local fields, phonons or spin–orbit coupling", "program": "dft", "known_error": "We have no test on magnets, and in our tests on 54 other crystals with direct gaps over 1.2 eV, it missed the refractive index measured below the gap by 3% on average."}, "notes": ["Spin–orbit coupling, which is left out, may change the gap and this spectrum.", "HSE06 can open a false gap in a magnetic chalcogenide, pnictide or intermetallic compound of V, Cr, Fe, Co or Ni that is really a metal, or make a real gap far too wide: in one of our tests three times the measured one.", "The onsets share the error of HSE06's gap. In our tests on 44 magnetic insulators of 3d metals, HSE06 missed the measured gap, mostly an edge of absorption, by 0.7 eV on average, and was usually too wide.", "The remaining notes are on the crystal's structure and ground state.", "r²SCAN can choose the wrong magnetic order, or give one to a crystal that really has none."], "caution": "Some of these results are doubtful; see the notes after them.", "values": {"refractive_index_at_long_wavelengths": 2.36, "electronic_permittivity": 5.59, "refractive_index_at_589_nm": 2.45, "refractive_index_at_589_nm_by_polarisation": {"across c": 2.45, "along c": 2.47}, "birefringence_at_long_wavelengths": 0.021, "birefringence_at_589_nm": 0.034, "abbe_number": 20, "onset_of_direct_absorption_at_1_per_μm_eV": 3.57, "onset_above_band_gap_eV": 0.92, "onset_of_direct_absorption_at_10_per_μm_eV": 4.42, "direct_absorption_at_589_nm_per_μm": 0, "efficiency_of_an_ideal_solar_cell_0.5_μm_thick_by_direct_absorption_percent": 1.6}, "structure": {"cell": {"a": 10.179, "c": 6.337}, "sites": [["La", "6c", 0.1497, 0.3737, 0], ["Fe", "2a", 0, 0, 0.3109], ["In", "2b", "1/3", "2/3", 0.4275], ["S", "2b", "1/3", "2/3", 0.8067], ["S", "6c", 0.0829, 0.5683, 0.2613], ["S", "6c", 0.0939, 0.2268, 0.5722]], "relaxed_in": "r²SCAN", "starting_structure": "a measured one from the Crystallography Open Database"}, "ground_state": {"method": "r²SCAN", "program": "dft", "energy_above_hull_meV_per_atom": 13, "magnetic_order": "antiferromagnetic", "kind_of_order_is_decided_in_this_method": false}, "notes_on_the_results": {"notes": ["Every transition is moved up by 1.97 eV, which makes the least direct gap 2.93 eV, as in HSE06. The band gap in HSE06 is 2.65 eV, and without phonons nothing is absorbed between the two.", "The transition across r²SCAN's least direct gap, at M, is forbidden or nearly so: its Kane energy 2|p|²/m is under 0.01 eV. The first transition at that point whose mean Kane energy is 1 eV or more lies 2.92 eV higher.", "Direct absorption that is under 1 per μm, but can still matter in a thick piece, begins at the least direct gap of 2.93 eV.", "Some polarisation reaches 1 per μm at 3.55 eV, and at 3.81 eV all of them do, a spread of 0.26 eV. By axis, it is first reached at 3.64 eV across c and 3.55 eV along c.", "Up to 10 eV, the mean ε₂, smoothed, has peaks of 1.1 at 3.9 eV and 8.9 at 6.7 eV.", "Sunlight (AM1.5G) offers 4.6 mA/cm² above the band gap of 2.65 eV, of which a film 500 nm thick on a mirror, with no reflection at its front, absorbs 0.7 by direct transitions. With only the radiative loss of a perfect absorber with that gap, a film's efficiency would be 1.6%. That is as uncertain as the absorption near the edge.", "The shift exceeds the gap that it corrects, so the strength of the absorption near the edge is uncertain. Where that absorption is strong, the index is uncertain too, even at long wavelengths. In a magnet one shift for all transitions is crude, and those within an ion's own shell, which colour many such crystals, are missing. Its magnetic order, with its orbitals, has less symmetry than the given structure, and so adds to any difference between polarisations. Domains, or warmth, would average that part out. r²SCAN misplaces the f levels of La, so the transitions from or to them are unreliable.", "The order of its spins splits polarisations that the given structure makes alike, so the spread of the onsets is unsure, and the birefringence may owe something to that order.", "The remaining notes are on the crystal's structure and ground state.", "The magnetic order is undecided, since the states that were compared may fill their orbitals differently.", "A distortion to a lower symmetry strains the crystal by up to 0.6% and shifts atoms by up to 0.04 Å, which is averaged out in the structure that is given.", "Without a U, the gap in r²SCAN of a compound with moments on an open d shell can be several times too narrow."]}, "run_times": {"this_property": ["HSE06 single point with band energies (24 atoms, 12 k-points, bands at 1 k-point, spin-polarised): 80 s on 32 vCPUs (AMD EPYC).", "r²SCAN single point with independent-particle optics, 2 runs (24 atoms, 72 k-points, spin-polarised): 2.6 min (1 k-point for the optics, 118 empty bands) and 79 min (187 empty bands) on 16 vCPUs (AMD EPYC).", "Together these used 23 vCPU-hours."]}}